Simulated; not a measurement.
{"formula": "Pd4Ag3Zn2", "space_group": "C2/m", "property": "orbital make-up of the electronic states", "method": {"name": "r²SCAN, with Löwdin's projections of the states", "program": "our DFT code", "known_error": "In our tests on 61 crystals, our DFT code and VASP agreed within 0.05 eV on a centre and 1 point on a share nine times in ten, but another choice of orbitals often changes a share by 10 to 60% of itself, and typically moves a centre by 0.1 eV, or by 0.3 for an early metal's d and 0.7 for a metal's p."}, "notes": ["Our DFT code projects the states on free atoms' orbitals, made orthogonal by Löwdin's method, and our own script averages over energy, so counts and shares are approximate.", "A shell's centre is the mean energy of the middle 80% of its filled states, over all its element's atoms, and its marks are the means around their 10% and 90% points. Its count includes its share of the bonds, so a formally empty shell has one too.", "In our tests against measurement (in arXiv:1505.05245 and arXiv:2007.11150), r²SCAN put the d states of Zn and Cd 1.6 to 3.2 eV too high.", "Energies are from the Fermi level, and states are counted down to −12 eV, or −17 for Zn 3d. A shell may have gaps between its marks, so its centre is a mean and needn't be a level. Weight in a distant band can pull a mark far out, and the centre too.", "Densities of states are of both spins, and are converged to about 5%, except beside narrow peaks and in dips. Those at the Fermi level are averaged over about 0.1 eV, so beside a steep edge they take in its tail."], "caution": "Some of these results are doubtful; see the notes after them.", "values": {"filled_shells": {"Pd 4d": {"electrons_per_atom": 9.5, "centre_eV": -2.56, "lower_mark_eV": -4.9, "upper_mark_eV": -1.2}, "Ag 4d": {"electrons_per_atom": 9.8, "centre_eV": -4.82, "lower_mark_eV": -6.0, "upper_mark_eV": -2.6}, "Zn 3d": {"electrons_per_atom": 10.0, "centre_eV": -7.28, "lower_mark_eV": -7.4, "upper_mark_eV": -6.7}}, "states_at_the_fermi_level_per_eV_per_atom": 0.3, "mean_states_per_eV_per_atom_in_ranges_from_the_fermi_level": {"−1.5 to 0 eV": 0.68, "−0.3 to 0 eV": 0.26, "0 to 0.3 eV": 0.34, "0 to 1.5 eV": 0.28}, "shares_at_the_fermi_level_percent": {"Pd 4d": 34, "Ag 4d": 6, "the rest": 60}, "states_at_the_fermi_level_per_eV_per_atom_of_its_element": {"Pd 4d": 0.22, "Ag 4d": 0.053, "Zn 3d": 0.006}}, "structure": {"cell": {"a": 8.524, "b": 3.973, "c": 8.38, "beta": 103.64}, "sites": [["Pd", "4i", 0.0058, 0, 0.3268], ["Pd", "4i", 0.3318, 0, 0.1149], ["Ag", "2a", 0, 0, 0], ["Ag", "4i", 0.336, 0, 0.4462], ["Zn", "4i", 0.3309, 0, 0.7876]], "relaxed_in": "r²SCAN", "starting_structure": "a calculated one from the Alexandria database"}, "ground_state": {"method": "r²SCAN", "program": "our DFT code", "energy_above_hull_meV_per_atom": 93, "magnetic_order": "none"}, "notes_on_the_results": {"notes": ["Within 1.5 eV of the Fermi level the density of states, per eV and atom and averaged over about 0.1 eV, is highest (1.95) at the lower end of that range. Within 1.5 eV of the Fermi level it is lowest (0.23) at the upper end of that range.", "The rest of the states lies in shells that aren't named, such as most elements' outer s, or in no orbital, as between the atoms. At the Fermi level it is so large that the named shells are a poor description. Most metals' empty p shells aren't projected on, so their neighbours' counts and shares take in part of that weight."]}, "run_times": {"this_property": ["Our DFT code, r²SCAN single point with density of states (9 atoms, 500 k-points, 2,592-point k-mesh for the density of states): 72 s on 16 vCPUs (Intel Xeon)."]}}